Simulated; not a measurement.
{"material": "amorphous SiO₂/largely crystalline HfO₂ with an oxide layer of 50% Tb and 50% Ti", "family": "dipole layers between amorphous silica and largely crystalline hafnia", "design": {"dopant": "Tb", "codopant": "Ti", "share": 50}, "added_cations_1e14_per_cm2": {"Tb": 3.63, "Ti": 3.63}, "method": "Learned potentials made this structure. NEP89 quenched the two films, and PET-MAD relaxed them, and then, with every mass set to 25 u, melted the middle of the stack at 5000 K, held it at 3200 K for 4.5 ps, cooled it to 1400 K in 9 ps and then to 100 K, and relaxed it. r²SCAN in our DFT code at 500 eV (PAW, Γ point, dipole correction) then relaxed it for up to 12 steps, towards 0.12 eV/Å. Atoms tagged 0 stayed where the potentials put them, and those tagged 2 moved as one body. The undoped stacks' and crystalline oxides' values were calculated beforehand in our DFT code, with the same PAW files. A threshold shift is the vacuum step of a blank, which is the same stack with a layer of HfO₂, less this stack's. The learned potential is poor for open 4f shells, so it melted Y in place of Tb, and only the DFT relaxation tells the two apart. There Tb is trivalent, with its 4f electrons held in the core, so their levels are left out of the gap.", "check_against_measurements": "This method missed its check: for six elements, differences between mean shifts were 0.32 V off, where 0.25 was allowed and predicting no change gives 0.44. That supports a large change's direction, and not its size. The other quantities are unchecked. No measured shift was compared for Tb. Measured with Ti alone, in other stacks: about +0.25 V for 1 nm of its oxide (Maeng et al., Applied Physics Letters 96, 082905, 2010).", "limits": "There is no silicon channel, gate metal or fixed charge, and the layer was put at the interface by hand. The potentials have no explicit long-range electrostatics. PET-MAD's energies favour large dipoles more than r²SCAN's do, so it probably exaggerates differences between layers. The slab's free faces can set its gap. The melt's height is fixed by an assumed volume for each oxide, which the added thickness mostly repeats.", "note": "This is one small glass. Its step scatters from glass to glass by 0.6 to 1.2 V, depending on the layer, so only the mean of many is a prediction. A state's shares are as our DFT code divides it among the atoms, and another division would give other shares.", "caution": "Some of these results are doubtful; see the notes after them.", "zero_of_the_shifts": "The blank only adds HfO₂ to HfO₂, which should shift nothing, yet its vacuum step lies 0.26 ± 0.05 V from that of the stack with no layer, for an unknown cause. So the zero of these shifts is unsure by about that much, and those from the blank were mostly more negative than the measured ones. This layer's mean shift is negative from the blank and positive from the stack with no layer, so the calculation doesn't show which way it moves a threshold.", "threshold_shift_of_all_cells_V": {"mean": -0.234, "standard_error": 0.068, "cells": 128, "mean_from_the_stack_with_no_layer": 0.031}, "r2SCAN": {"vacuum_step_hafnia_less_silica_eV": -2.674, "slab_gap_eV": 2.691, "highest_filled_state_shares": {"Si": 0.03, "O": 0.96, "Hf": 0.0, "Ti": 0.0, "Tb": 0.01}, "lowest_empty_state_shares": {"Si": 0.01, "O": 0.19, "Hf": 0.02, "Ti": 0.77, "Tb": 0.01}, "threshold_shift_V": 0.742, "largest_force_left_eV_per_angstrom": 0.108, "dopants": {"Tb": {"effective_coordination_number": 5.7, "oxygen_bond_angstrom": 2.305, "share_of_its_oxygens_on_Si": 0.41, "share_of_its_oxygens_on_Hf": 0.55}, "Ti": {"effective_coordination_number": 4.36, "oxygen_bond_angstrom": 1.882, "share_of_its_oxygens_on_Si": 0.31, "share_of_its_oxygens_on_Hf": 0.5}}, "Si_O_Si_bridges": 42, "oxygens_on_one_Si": 12, "O_O_bonds": 0}, "structure_from_the_learned_potentials": {"cell_angstrom": [10.5, 10.5, 29.0], "elements": "Si O O O O Si Si O O O Si O Si O O Si Si O Si Si O O O O O O O Si O O Si O O O O O O O Si O Si Si O O Si O Si O O O O Si O O O O Si O O O Si O O Si O O Si O O Si Si Si O Hf Hf O O O O O O O O Hf O Hf O O O O O Hf O Hf O Hf O O O O O Hf Hf O O Hf Hf O O O O O Hf Hf O O O O Hf Hf O O O O Hf Hf O O O O Hf Hf O O Hf Hf O Hf Hf O O O Hf O Ti Tb O O O Tb O O Ti O O Tb O Tb O Ti O O Ti O O O", "tags": "0000010110110111001010101011001011000011011001010110110111100001101001002212221211111122212121211221211122121112221111221221121112222221122122111111111111111111111111", "positions_angstrom": [[2.89, 8.423, 5.776], [7.888, 6.806, 6.124], [8.286, 2.009, 7.103], [9.665, 8.575, 5.628], [4.387, 8.602, 5.201], [9.134, 3.056, 11.495], [6.776, 9.222, 8.658], [4.165, 3.5, 9.669], [1.207, 0.817, 16.272], [8.072, 8.752, 7.794], [7.239, 1.564, 15.86], [1.021, 4.778, 13.342], [1.938, 3.24, 6.843], [6.578, 10.312, 12.142], [6.508, 8.53, 14.323], [8.439, 5.714, 9.837], [1.843, 8.073, 8.317], [3.144, 2.26, 6.364], [7.176, 9.811, 13.556], [1.388, 6.0, 6.318], [7.292, 0.011, 9.553], [4.971, 0.527, 5.611], [3.387, 8.14, 12.519], [1.742, 9.541, 5.419], [9.138, 6.993, 10.494], [8.966, 5.626, 8.313], [7.041, 5.869, 14.709], [9.948, 4.978, 13.651], [0.643, 9.047, 7.776], [0.4, 2.81, 6.539], [0.515, 1.135, 10.098], [2.182, 4.626, 6.08], [4.288, 6.705, 10.467], [8.756, 4.262, 10.511], [7.006, 9.18, 5.366], [5.868, 2.868, 6.055], [1.496, 6.551, 7.85], [10.315, 5.756, 6.02], [2.985, 7.422, 11.08], [6.17, 8.287, 9.788], [8.16, 8.385, 6.2], [6.994, 0.832, 10.926], [8.666, 9.107, 13.384], [10.125, 0.452, 6.148], [8.85, 5.644, 6.689], [2.132, 1.522, 10.01], [0.329, 9.528, 6.238], [2.184, 8.255, 9.903], [4.987, 1.571, 8.115], [0.158, 10.221, 10.748], [1.773, 6.443, 11.573], [9.874, 1.693, 7.12], [8.579, 1.171, 16.74], [5.865, 1.908, 10.546], [2.157, 7.042, 5.341], [6.804, 5.812, 9.87], [5.922, 6.926, 10.617], [2.161, 3.929, 11.129], [5.285, 5.987, 19.614], [5.635, 9.435, 7.531], [4.702, 1.822, 6.522], [6.578, 3.609, 8.417], [3.113, 8.473, 7.393], [2.246, 5.01, 12.307], [9.175, 3.725, 12.993], [1.97, 3.516, 8.428], [2.607, 3.083, 9.844], [10.328, 1.296, 8.605], [8.047, 4.34, 6.225], [5.456, 2.688, 9.199], [7.188, 3.207, 6.947], [5.518, 9.542, 5.918], [3.434, 2.089, 21.971], [10.433, 0.619, 23.365], [0.688, 6.336, 16.135], [6.929, 2.089, 21.976], [5.178, 4.576, 23.741], [5.184, 7.018, 23.792], [5.144, 8.677, 20.142], [5.185, 9.826, 23.738], [5.874, 1.347, 16.713], [10.458, 6.442, 17.964], [8.672, 8.633, 20.111], [3.61, 10.01, 19.657], [8.158, 1.76, 11.541], [0.044, 5.039, 19.68], [10.43, 4.617, 21.784], [10.428, 7.34, 21.979], [10.438, 9.868, 21.78], [0.188, 1.297, 18.838], [1.686, 9.823, 23.735], [5.194, 7.358, 18.074], [3.43, 4.618, 21.786], [3.314, 4.955, 19.714], [10.431, 2.092, 21.978], [6.96, 4.793, 19.636], [1.692, 9.375, 19.92], [3.431, 7.338, 21.982], [8.679, 4.576, 23.74], [9.779, 9.194, 17.905], [6.935, 7.336, 21.973], [2.67, 10.006, 16.615], [8.67, 7.44, 18.223], [1.691, 6.057, 20.051], [1.685, 1.765, 23.788], [3.434, 0.619, 23.363], [5.081, 2.287, 18.333], [8.677, 7.021, 23.799], [3.856, 8.947, 17.948], [5.386, 0.714, 19.586], [8.636, 3.466, 20.175], [3.437, 9.863, 21.781], [6.932, 5.87, 23.368], [8.68, 3.206, 22.267], [3.621, 3.702, 18.008], [4.916, 6.769, 16.183], [6.892, 8.59, 18.111], [7.115, 5.945, 17.663], [6.93, 0.621, 23.367], [8.681, 8.456, 22.264], [3.228, 0.988, 18.186], [1.679, 4.573, 23.74], [8.685, 9.829, 23.732], [5.2, 3.445, 20.113], [8.905, 2.296, 18.509], [1.68, 8.454, 22.264], [3.436, 9.652, 14.875], [3.358, 6.25, 18.035], [6.946, 3.345, 18.134], [5.179, 1.77, 23.794], [5.18, 3.209, 22.266], [5.184, 8.454, 22.265], [1.675, 7.015, 23.794], [6.932, 9.866, 21.783], [10.426, 5.869, 23.37], [6.913, 9.85, 19.713], [1.726, 3.517, 19.99], [1.682, 3.207, 22.264], [3.428, 5.868, 23.371], [9.853, 5.142, 15.262], [8.679, 1.769, 23.793], [6.932, 4.614, 21.785], [10.285, 10.049, 19.636], [8.37, 0.697, 19.655], [8.131, 7.34, 14.331], [1.605, 2.632, 17.729], [2.546, 6.681, 15.056], [9.017, 7.705, 15.889], [0.007, 2.387, 11.021], [10.167, 8.375, 11.703], [1.322, 8.568, 16.208], [7.446, 3.138, 15.472], [2.358, 8.366, 14.157], [1.802, 4.69, 16.477], [9.407, 6.489, 13.196], [10.015, 9.897, 15.814], [0.768, 8.87, 13.666], [5.004, 6.686, 13.818], [5.034, 4.247, 15.95], [3.557, 5.35, 16.471], [7.35, 0.57, 14.572], [6.299, 7.001, 12.166], [6.747, 4.691, 16.13], [3.663, 5.179, 13.014], [10.214, 3.756, 18.088], [8.655, 6.019, 19.738]]}, "structure_after_r2SCAN": {"cell_angstrom": [10.5, 10.5, 29.0], "elements": "Si O O O O Si Si O O O Si O Si O O Si Si O Si Si O O O O O O O Si O O Si O O O O O O O Si O Si Si O O Si O Si O O O O Si O O O O Si O O O Si O O Si O O Si O O Si Si Si O Hf Hf O O O O O O O O Hf O Hf O O O O O Hf O Hf O Hf O O O O O Hf Hf O O Hf Hf O O O O O Hf Hf O O O O Hf Hf O O O O Hf Hf O O O O Hf Hf O O Hf Hf O Hf Hf O O O Hf O Ti Tb O O O Tb O O Ti O O Tb O Tb O Ti O O Ti O O O", "tags": "0000010110110111001010101011001011000011011001010110110111100001101001002212221211111122212121211221211122121112221111221221121112222221122122111111111111111111111111", "positions_angstrom": [[2.89, 8.423, 5.776], [7.888, 6.806, 6.124], [8.286, 2.009, 7.103], [9.665, 8.575, 5.628], [4.387, 8.602, 5.201], [9.111, 2.993, 11.458], [6.776, 9.222, 8.658], [4.16, 3.505, 9.671], [1.131, 0.872, 16.067], [8.072, 8.752, 7.794], [7.197, 1.551, 15.685], [0.999, 4.733, 13.318], [1.938, 3.24, 6.843], [6.473, 10.297, 12.077], [6.492, 8.504, 14.236], [8.394, 5.647, 9.811], [1.843, 8.073, 8.317], [3.144, 2.26, 6.364], [7.147, 9.754, 13.431], [1.388, 6.0, 6.318], [7.28, 0.013, 9.536], [4.971, 0.527, 5.611], [3.394, 8.127, 12.461], [1.742, 9.541, 5.419], [9.063, 6.922, 10.496], [8.966, 5.626, 8.313], [7.013, 5.878, 14.612], [9.921, 4.919, 13.599], [0.643, 9.047, 7.776], [0.4, 2.81, 6.539], [0.53, 1.12, 10.072], [2.182, 4.626, 6.08], [4.284, 6.673, 10.444], [8.711, 4.184, 10.465], [7.006, 9.18, 5.366], [5.868, 2.868, 6.055], [1.496, 6.551, 7.85], [10.315, 5.756, 6.02], [2.986, 7.391, 11.045], [6.178, 8.265, 9.773], [8.16, 8.385, 6.2], [6.955, 0.825, 10.896], [8.622, 9.047, 13.195], [10.125, 0.452, 6.148], [8.85, 5.644, 6.689], [2.147, 1.506, 9.999], [0.329, 9.528, 6.238], [2.161, 8.236, 9.906], [4.987, 1.571, 8.115], [0.196, 10.196, 10.698], [1.764, 6.428, 11.559], [9.874, 1.693, 7.12], [8.533, 1.232, 16.586], [5.858, 1.931, 10.538], [2.157, 7.042, 5.341], [6.761, 5.753, 9.824], [5.924, 6.896, 10.569], [2.109, 3.912, 11.092], [5.231, 6.042, 19.429], [5.635, 9.435, 7.531], [4.702, 1.822, 6.522], [6.578, 3.609, 8.417], [3.113, 8.473, 7.393], [2.212, 4.975, 12.271], [9.15, 3.67, 12.948], [1.97, 3.516, 8.428], [2.61, 3.068, 9.826], [10.328, 1.296, 8.605], [8.047, 4.34, 6.225], [5.45, 2.7, 9.185], [7.188, 3.207, 6.947], [5.518, 9.542, 5.918], [3.365, 2.143, 21.75], [10.364, 0.672, 23.143], [0.599, 6.412, 15.97], [6.86, 2.142, 21.755], [5.109, 4.63, 23.52], [5.115, 7.071, 23.571], [5.086, 8.739, 19.929], [5.116, 9.879, 23.516], [5.829, 1.346, 16.53], [10.399, 6.515, 17.804], [8.605, 8.69, 19.895], [3.552, 10.08, 19.442], [8.146, 1.694, 11.537], [-0.019, 5.104, 19.466], [10.361, 4.67, 21.563], [10.359, 7.394, 21.758], [10.369, 9.921, 21.559], [0.134, 1.358, 18.647], [1.617, 9.876, 23.514], [5.13, 7.431, 17.892], [3.362, 4.671, 21.564], [3.256, 4.998, 19.501], [10.362, 2.145, 21.757], [6.906, 4.864, 19.416], [1.632, 9.441, 19.699], [3.362, 7.391, 21.76], [8.61, 4.63, 23.518], [9.701, 9.259, 17.68], [6.867, 7.389, 21.752], [2.592, 10.075, 16.442], [8.6, 7.497, 18.02], [1.636, 6.102, 19.847], [1.616, 1.818, 23.566], [3.365, 0.672, 23.141], [5.019, 2.338, 18.121], [8.608, 7.074, 23.578], [3.79, 9.014, 17.755], [5.334, 0.771, 19.372], [8.551, 3.523, 19.965], [3.368, 9.916, 21.56], [6.863, 5.924, 23.147], [8.611, 3.26, 22.045], [3.576, 3.764, 17.789], [4.809, 6.889, 16.012], [6.831, 8.655, 17.901], [7.053, 5.998, 17.478], [6.861, 0.674, 23.146], [8.612, 8.51, 22.043], [3.171, 1.066, 17.995], [1.61, 4.626, 23.519], [8.616, 9.883, 23.511], [5.146, 3.483, 19.892], [8.858, 2.343, 18.324], [1.612, 8.507, 22.042], [3.384, 9.731, 14.726], [3.305, 6.322, 17.869], [6.892, 3.416, 17.89], [5.11, 1.823, 23.573], [5.111, 3.262, 22.045], [5.115, 8.508, 22.044], [1.606, 7.068, 23.572], [6.863, 9.92, 21.562], [10.358, 5.922, 23.148], [6.855, 9.912, 19.498], [1.667, 3.567, 19.773], [1.613, 3.26, 22.043], [3.359, 5.922, 23.15], [9.784, 5.098, 15.202], [8.61, 1.822, 23.572], [6.864, 4.667, 21.564], [10.222, 10.099, 19.4], [8.316, 0.75, 19.466], [8.107, 7.301, 14.168], [1.535, 2.7, 17.48], [2.476, 6.724, 14.906], [9.028, 7.687, 15.711], [0.0, 2.338, 11.028], [10.222, 8.31, 11.573], [1.284, 8.62, 16.071], [7.336, 3.105, 15.22], [2.322, 8.416, 14.049], [1.724, 4.789, 16.348], [9.423, 6.432, 13.12], [9.951, 9.947, 15.553], [0.704, 8.894, 13.59], [4.964, 6.657, 13.716], [4.998, 4.367, 15.775], [3.488, 5.432, 16.301], [7.417, 0.485, 14.466], [6.333, 6.968, 12.11], [6.738, 4.652, 15.982], [3.634, 5.107, 12.963], [10.14, 3.819, 17.895], [8.587, 6.083, 19.551]]}, "notes_on_the_results": {"known_limit": "Where our DFT code holds a lanthanide's 4f shell in the core, it uses pslibrary's PAW files with an added f projector. That projector was set by agreement with VASP, so a repeat in VASP isn't wholly independent. "}, "run_times": ["melt and quench of 2 cells with the learned potential PET-MAD, 64 runs (166 atoms): 2,041 to 7,983 s each on 4 vCPUs (AMD EPYC, Intel Xeon).", "r²SCAN relaxation in our DFT code, 128 runs (166 atoms): 125 to 1,268 s each on 16 vCPUs (AMD EPYC, Intel Xeon).", "HSE06 single point in our DFT code, 4 runs (166 atoms): 578 to 921 s each on 16 vCPUs (AMD EPYC, Intel Xeon)."]}